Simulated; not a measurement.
{"formula": "TaClF8", "space_group": "Pcca", "property": "effective masses", "method": {"name": "r²SCAN+rVV10 without spin–orbit coupling or phonons, as the bare bands' conductivity masses, averaged over each edge's carriers at 300 K", "program": "The DFT code and BoltzTraP2 26.3.1"}, "notes": ["A carrier's mass is the harmonic mean over directions.", "The distance to the next band is the least at one k-point, among the states within 0.1 eV of the edge.", "A density-of-states mass gives the effective density of states at 300 K, and can lie under the conductivity mass where a band isn't parabolic.", "Values are capped at 50 mₑ. A heavier mass is only rough, and the interpolation's noise can make it far too light.", "Coordinates of k are in the reciprocal axes of the conventional cell.", "The remaining notes are on the crystal's structure and ground state.", "In a crystal of molecules, the gap in r²SCAN+rVV10 was typically 35 to 45% narrower than by G₀W₀ in our tests."], "structure": {"cell": {"a": 9.674, "b": 5.757, "c": 10.347}, "sites": [["Ta", "4c", 0, 0.3976, 0.25], ["Cl", "4d", 0.25, 0, 0.0326], ["F", "8f", 0.1016, 0.3718, 0.4051], ["F", "8f", 0.1204, 0.3791, 0.6847], ["F", "8f", 0.116, 0.144, 0.1804], ["F", "8f", 0.1475, 0.1118, 0.9283]], "relaxed_in": "r²SCAN+rVV10", "starting_structure": "a measured one from the Crystallography Open Database"}, "values": {"electron_mass_mₑ": 8.4, "electron_masses_by_direction_mₑ": {"along a": 5.0, "along c": 6.6, "along b": "over 50"}, "electron_density_of_states_mass_mₑ": 9.1, "effective_density_of_conduction_states_at_300_K_per_cm3": 6.9e+20, "conduction_bottom_at": "zone-boundary point k = (0, 0.5, 0)", "distance_to_the_next_conduction_band_eV": 0.0, "hole_mass_mₑ": 23, "hole_masses_by_direction_mₑ": {"along a": 14, "along b": 30, "along c": 43}, "hole_density_of_states_mass_mₑ": 16, "effective_density_of_valence_states_at_300_K_per_cm3": 1.6e+21, "valence_top_at": "zone-boundary point k = (0, 0.5, 0)", "distance_to_the_next_valence_band_eV": 0.0}, "ground_state": {"method": "r²SCAN+rVV10", "program": "dft", "energy_above_hull_meV_per_atom": 0, "magnetic_order": "none"}, "notes_on_the_results": {"notes": ["Electrons, whose edge lies at the zone-boundary point k = (0, 0.5, 0): 5.04 mₑ along a, 6.57 along c and 150 along b, with a harmonic mean of 8.40. Their density-of-states mass, with all bands and valleys, is 9.09 mₑ. At the edge's own wavevector, the next band lies 0.11 eV higher. Among the states within 0.1 eV of the edge, that vertical distance falls to zero.", "The remaining notes are on the crystal's structure and ground state.", "Its volume ends 7% smaller than in the measured structure from which it began. The calculation leaves out thermal and zero-point expansion."], "on_the_method": {"known_error": "We have no test on crystals of molecules or on bands as narrow as its electrons' and holes', whose masses depend strongly on the functional, and whose real carriers often hop as small polarons."}}, "run_times": {"this_property": ["r²SCAN+rVV10 single point with band energies, 5 runs (40 atoms, 16 k-points): from 8 s (bands at 24 k-points) to 2.0 min (bands at 320 k-points) on 16 vCPUs, summing to 4.8 min.", "r²SCAN+rVV10 single point with band energies (40 atoms, 16 k-points, bands at 1 k-point): 20 s on 4 vCPUs (Intel Xeon).", "BoltzTraP2, band interpolation and Boltzmann transport (40 atoms, 8 bands, 270 irreducible k-points): 4 s on 4 vCPUs (AMD EPYC).", "Together these used 79 vCPU-minutes."]}}